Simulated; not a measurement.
{"formula": "Na3BeAlSi2O8", "space_group": "P2_12_12", "property": "surface energy and band edges", "of": {"face": "(0 1 0)", "termination": "O, with O (out of SiO) at 0.24 Å, Na at 0.88 Å, Si (out of SiO) at 1.00 Å and O at 1.80 Å beneath it as cut"}, "method": {"name": "r²SCAN on a slab", "program": "dft"}, "notes": ["The cut isn't flat, but goes round some atoms.", "The cut breaks 8.0 Na–O (2.29 to 2.30 Å), 4.0 Al–O (1.75 Å) and 4.0 Be–O (1.65 Å) bonds per nm², for the two new faces together.", "The slab is bare and stoichiometric. A learned potential (PET-OMat) chose its cut and starting positions, from which r²SCAN relaxed it, with its middle held.", "The remaining notes are on the crystal's structure and ground state.", "The gap in r²SCAN is typically 20 to 30% too narrow, by our tests."], "caution": "Some of these results are doubtful; see the notes after them.", "structure": {"cell": {"a": 6.843, "b": 7.173, "c": 7.282}, "sites": [["Na", "2a", 0, 0, 0.0332], ["Na", "4c", 0.2488, 0.213, 0.6765], ["Be", "2a", 0, 0, 0.4319], ["Al", "2b", 0, 0.5, 0.9648], ["Si", "4c", 0.2359, 0.8025, 0.7402], ["O", "4c", 0.0438, 0.6975, 0.8291], ["O", "4c", 0.0822, 0.1638, 0.2928], ["O", "4c", 0.174, 0.914, 0.5573], ["O", "4c", 0.2036, 0.4607, 0.1048]], "relaxed_in": "r²SCAN", "starting_structure": "a calculated one from the Materials Project", "slab": {"atoms": 90, "thickness_A": 21.5, "surface_cell": {"a": 6.84, "b": 7.28, "gamma": 90.0}}}, "values": {"surface_energy_J_per_m2": null, "ionisation_energy_eV": null, "electron_affinity_eV": null}, "ground_state": {"method": "r²SCAN", "program": "dft", "energy_above_hull_meV_per_atom": 0, "magnetic_order": "none"}, "notes_on_the_results": {"notes": ["More than 3.5 Å below the face, neighbouring atoms move 0.5 Å against each other as the slab relaxes, so it may no longer be a piece of this crystal. So its figures are unreliable, and none is given as a value."], "on_the_method": {"known_error": "None applies, since it gives no value."}}, "run_times": {"this_property": ["The learned potential PET-OMat, first guess at the structure, which DFT may not use (30 atoms): 28 s on 4 vCPUs (AMD EPYC).", "The learned potential PET-OMat, screening and relaxations of candidate slabs, 5 runs: from 5.2 min (at most 128 atoms, 1 face) to 34 min (at most 128 atoms, 12 faces) on 16 vCPUs (AMD EPYC), summing to 65 min.", "r²SCAN relaxation in a fixed cell (60 atoms, 6 k-points, cell with vacuum, 5 steps): 63 s on 4 vCPUs (Intel Xeon 6975P-C).", "r²SCAN relaxation in a fixed cell, 5 runs (cell with vacuum): from 11 s (60 atoms, 9 k-points, 5 steps) to 52 s (90 atoms, 9 k-points, 5 steps) on 16 vCPUs, summing to 2.9 min.", "r²SCAN single point, 6 runs: from 18 s (30 atoms, 30 k-points) to 46 s (60 atoms, 6 k-points, cell with vacuum) on 4 vCPUs (Intel Xeon), summing to 3.0 min.", "r²SCAN single point, 5 runs (cell with vacuum): from 13 s to 43 s (both of those: 90 atoms, 9 k-points) on 16 vCPUs, summing to 2.4 min.", "r²SCAN single point with band energies, 3 runs (90 atoms, cell with vacuum): from 30 s (6 k-points, bands at 14 k-points) to 97 s (9 k-points, bands at 16 k-points) on 16 vCPUs, summing to 3.1 min.", "r²SCAN single point with band energies (30 atoms, 3×3×3 k-mesh, bands at 1 k-point): 17 s on 4 vCPUs (Intel Xeon).", "HSE06 single point with band energies (30 atoms, 3×3×3 k-mesh, bands at 1 k-point): 35 s on 16 vCPUs (Intel Xeon).", "HSE06 single point, 2 runs (60 atoms, 4 k-points, cell with vacuum): 44 to 73 s each on 16 vCPUs (Intel Xeon).", "Together these used 20 vCPU-hours.", "These runs were for 3 cuts of its faces together."]}}